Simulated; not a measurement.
{"title": "Later ligand exchange, on hydroxylated α-Al₂O₃(0001), with 15.3 bridging OH per nm²: first Hf(NEtMe)₄ binds at O–H and loses NEtMe as HNEtMe; and in this step the grafted group loses NEtMe as HNEtMe to another O–H", "sort": "later ligand exchange", "process": "Steps of this sort occur in a precursor's half-cycle of atomic layer deposition. These molecules and this surface are one of many combinations that were calculated for comparison, and need not be a working process.", "equation": "O–H* + O–Hf(NEtMe)₃* → (O)₂Hf(NEtMe)₂* + HNEtMe", "notation": "A star marks what is bound to the surface. The atoms before a grafted atom count the surface's hydrogens that its ligands have taken, and it may be bonded to more. NEtMe is ethylmethylamido.", "surface": "hydroxylated α-Al₂O₃(0001), with 15.3 bridging OH per nm², carrying the product of O–H* + Hf(NEtMe)₄ → O–Hf(NEtMe)₃* + HNEtMe. Its Hf atom is bonded to one O and two OH of the face's own", "molecules": ["Hf(NEtMe)₄, tetrakis(ethylmethylamido)hafnium (TEMAH)", "HNEtMe, ethylmethylamine"], "series": [{"series": "on several surfaces: first Hf(NEtMe)₄ binds at X–H and loses NEtMe as HNEtMe; and in this step the grafted group loses NEtMe as HNEtMe to another X–H", "what_changes": "the surface", "here": "hydroxylated α-Al₂O₃(0001), with 15.3 bridging OH per nm²"}, {"series": "on hydroxylated α-Al₂O₃(0001), with 15.3 bridging OH per nm²: first M(NEtMe)₄ binds at O–H and loses NEtMe as HNEtMe; and in this step the grafted group loses NEtMe as HNEtMe to another O–H", "what_changes": "the central atom M", "here": "Hf"}, {"series": "on hydroxylated α-Al₂O₃(0001), with 15.3 bridging OH per nm²: first HfL₄ binds at O–H and loses L as HL; and in this step the grafted group loses L as HL to another O–H", "what_changes": "the ligand L", "here": "NEtMe"}, {"series": "on hydroxylated α-Al₂O₃(0001), with 15.3 bridging OH per nm²: Hf(NEtMe)₄ loses one NEtMe after another, the first as it arrives from the gas", "what_changes": "the number of ligands already lost", "here": 1}], "method": {"slab": "The slab was cut from the bulk crystal, with 4 Al–O₃–Al layers, of which the lowest is held. Each outer Al was replaced by three H. Its back is bare and relaxed. The cell has r²SCAN+rVV10's own lattice constants. For this record DFT relaxed all but the 35 held atoms of the slab's 190 (Al₄₉HfC₉H₄₄N₃O₈₄), in a periodic cell of 12.58 by 12.58 Å at 120° (1.37 nm²) that is 25 Å high.", "dft": "Plane-wave PAW DFT in our DFT code, with a cutoff of 540 eV (around which the plane waves fade out), the Γ point alone, Gaussian smearing of 0.01 eV and a dipole correction. Each gas is one molecule in a box, at the same cutoff. Structures were converged on r²SCAN+rVV10's own forces, to 0.03 eV/Å unless a doubt says otherwise, by our optimiser, in which a learned potential only chooses the next point. Each energy is then a single point with a search for lower electronic states, magnetic ones included. The values in HSE06-D3(BJ), rev-vdW-DF2, RPBE and ωB97M-V are such single points on r²SCAN+rVV10's structures, and not those methods' own minima or saddles. RPBE has no dispersion term, so can put a state that dispersion binds, as it does a large adsorbed molecule, far too high.", "search": "Paths were searched with the potential PET-MAD (PET-MAD-S 1.6, learned from r²SCAN without spin), with D3(BJ) added. From 30 choices of reacting atoms it relaxed 256 poses with the bonds half made, tried to climb from 36 of them to saddles, and drove the bonds from 20 other starts, and found 42 paths, repeats included. The choices were of these sorts: at an OH bonded to two Al and one Hf, with that group's own hydrogen; at an OH bonded to two Al, with that group's own hydrogen; at an OH bonded to two Al and one Hf, with the proton of a neighbour, an OH bonded to two Al; at an OH bonded to two Al, with the proton of a neighbour, an OH bonded to two Al; at an OH bonded to two Al and one Hf, with the proton of a neighbour, an OH bonded to two Al and one Hf. A second learned potential made 192 further searches for saddles. 6 of the lowest paths were then tried in DFT. The record gives one that runs downhill from the gas if there is one, and otherwise the lowest, preferring those without side reactions. Each saddle has a negative curvature in DFT, and was followed down on both sides. A lower path, or another reaction altogether, may exist.", "zero_point_terms": "They are harmonic, from the vibrations of 16 atoms at and around the reacting bonds, with all the others held. Each is for r²SCAN+rVV10's own states, and needn't suit a method whose value is between others. None is given for a value whose free molecule isn't wholly among those atoms.", "warnings": "The optimiser's points go through the program's interface for dynamics, which can warn of a trajectory's energy whenever the search jumps to an unrelated structure. A real change of electronic state at a given structure shows against its single point, and is then listed as a doubt."}, "known_errors": ["This sort of step missed our check against measurements. Against 4 measured apparent activation energies, of silanes with silica's OH and of water with Al–CH₃, with zero-point terms added, r²SCAN+rVV10 was off by 0.27 eV on average (31% of their mean size), and too low in 2. On the same structures the error was 0.26 eV (30%) in HSE06-D3(BJ), 0.28 eV (33%) in rev-vdW-DF2, 0.48 eV (56%) in RPBE. Of 5 differences over 0.3 eV between those cases, r²SCAN+rVV10 had the right sign in 3, and was off by 0.45 eV (55%) on average. One reference was measured in supercritical CO₂, and one is our slope through two measured rates. No barrier of a metal precursor, or on a nitride, was checked. As a rough test of energies, one molecule's ligand exchanges in r²SCAN+rVV10 released this share of a whole cycle's measured heat, which includes the film's condensation: 72% for Al₂O₃.", "In 97 random steps of this kind, searched with one potential, a second search with twice the tries found a path more than 0.1 eV lower, or one with no barrier, in 16, where barriers averaged 0.9 eV. Three slower ones hadn't ended, and neither search can find a mechanism that wasn't among its routes.", "On our structures, mostly of non-metals, VASP's single points repeated 133 of r²SCAN+rVV10's barriers to 0.008 eV on average (1% of their mean size), and 159 reaction energies to 0.012 eV (1%). A finer k-mesh moved such values by under 0.01 eV on average (under 1%), and by 0.17 eV at most.", "Energies are electronic ones, extrapolated to no smearing, with no zero-point, thermal or entropy terms and no spin–orbit coupling. They hold for this slab and coverage, and the slab's size wasn't varied for this case."], "doubts": ["Some of these results are doubtful; see the notes after them."], "reacting_bonds": {"site_and_mechanism": "at an OH bonded to two Al and one Hf, with the proton of a neighbour, an OH bonded to two Al", "bonds_to_form": ["H134–N169"], "bonds_to_break": ["O113–H134"], "pairs_that_the_search_drew_together": ["H140–O113"], "bonds_free_to_break_or_stay": ["Hf154–N169", "O121–H140"]}, "outcome": "One saddle was found on the path. The path's largest rise is from the path's end to the products apart.", "values": [{"quantity": "barrier", "definition": "The energy of the saddle less that of the surface before the step.", "eV": {"r²SCAN+rVV10": 0.01, "HSE06-D3(BJ)": 0.02, "rev-vdW-DF2": -0.02, "RPBE": 0.12, "ωB97M-V": 0.09}, "agreement": "The slab's 4 methods with dispersion lie on both sides of zero, and span 0.11 eV.", "zero_point_term_to_add_eV": {"r²SCAN+rVV10": -0.1}}, {"quantity": "reverse barrier", "definition": "The energy of the saddle less that of the path's end.", "eV": {"r²SCAN+rVV10": 0.26, "HSE06-D3(BJ)": 0.26, "rev-vdW-DF2": 0.29, "RPBE": 0.34, "ωB97M-V": 0.31}, "agreement": "The slab's 4 methods with dispersion span 0.05 eV, or 19% of r²SCAN+rVV10's value.", "zero_point_term_to_add_eV": {"r²SCAN+rVV10": -0.12}}, {"quantity": "largest rise", "definition": "Each method's own largest rise from one state to a later one, between the reactants and the products, among the states that it calculated. In r²SCAN+rVV10 it's from the path's end to the products apart.", "eV": {"r²SCAN+rVV10": 1.02, "HSE06-D3(BJ)": 0.95, "rev-vdW-DF2": 0.92, "RPBE": 0.12, "ωB97M-V": 1.08}, "agreement": "The slab's 4 methods with dispersion span 0.16 eV, or 16% of r²SCAN+rVV10's value."}, {"quantity": "reaction energy", "definition": "The energy of the products apart less that of the surface before the step. It's negative where the step releases energy. The surface after was relaxed from this path's end, and may not be in its lowest form.", "eV": {"r²SCAN+rVV10": 0.77, "HSE06-D3(BJ)": 0.71, "rev-vdW-DF2": 0.61, "RPBE": -0.64, "ωB97M-V": 0.85}, "agreement": "The slab's 4 methods with dispersion agree on the sign, and span 0.24 eV, or 31% of r²SCAN+rVV10's value. RPBE, without dispersion, has the opposite sign to r²SCAN+rVV10."}, {"quantity": "reaction energy to the lowest product found", "definition": "The same equation's energy, to the lowest product of a separate search over sites and conformers, which a learned potential proposed and DFT relaxed. No path to that product was calculated. This case's series take this value. Its route or site, before it relaxed: at an OH bonded to two Al, with that group's own hydrogen. In it O133 is bonded to Al107, Al105 and Hf154; Hf154 is bonded to O114, O133, N181, N157 and O122.", "eV": {"r²SCAN+rVV10": 0.18, "HSE06-D3(BJ)": 0.12, "rev-vdW-DF2": 0.07, "RPBE": -1.06, "ωB97M-V": 0.29}, "agreement": "The slab's 4 methods with dispersion agree on the sign, and span 0.22 eV, or 122% of r²SCAN+rVV10's value. RPBE, without dispersion, has the opposite sign to r²SCAN+rVV10."}, {"quantity": "reaction energy before anything leaves", "definition": "The energy of the path's end less that of the surface before the step.", "eV": {"r²SCAN+rVV10": -0.25, "HSE06-D3(BJ)": -0.24, "rev-vdW-DF2": -0.31, "RPBE": -0.22, "ωB97M-V": -0.23}, "agreement": "The slab's 4 methods with dispersion agree on the sign, and span 0.08 eV, or 32% of r²SCAN+rVV10's value. RPBE, without dispersion, has the same sign as r²SCAN+rVV10.", "zero_point_term_to_add_eV": {"r²SCAN+rVV10": 0.02}}, {"quantity": "desorption energy of what leaves", "definition": "The energy of the products apart less that of the path's end. It includes the surface's relaxation afterwards, and no barrier to it was searched for.", "eV": {"r²SCAN+rVV10": 1.02, "HSE06-D3(BJ)": 0.95, "rev-vdW-DF2": 0.92, "RPBE": -0.42, "ωB97M-V": 1.08}, "agreement": "The slab's 4 methods with dispersion agree on the sign, and span 0.16 eV, or 16% of r²SCAN+rVV10's value. RPBE, without dispersion, has the opposite sign to r²SCAN+rVV10."}], "rate_constants": {"about": "log₁₀ of rates in s⁻¹ over one saddle at one site, by harmonic transition-state theory. Each takes its method's energies, and r²SCAN+rVV10's quantum vibrations of the atoms that the zero-point terms cover, with those under 50 cm⁻¹ raised to that. The spread is that of the methods with dispersion. It isn't the whole error, since tunnelling, other paths, anharmonic motion and the other atoms' entropy are left out. None is given where a barrier is too low for the theory, or from a molecule that the method binds by under 3kT. They haven't been checked against measurements, and aren't rates of growth or etching.", "tables": [{"of": "Backwards from the path's end over the saddle. The molecule can desorb instead, so this doesn't rank gases by how readily they react.", "rates": [{"celsius": 100, "log10_per_second": {"r²SCAN+rVV10": 10.8, "HSE06-D3(BJ)": 10.8, "rev-vdW-DF2": 10.5, "RPBE": null, "ωB97M-V": 10.1}, "spread_in_decades": 0.7}, {"celsius": 200, "log10_per_second": {"r²SCAN+rVV10": 11.3, "HSE06-D3(BJ)": 11.3, "rev-vdW-DF2": 11.0, "RPBE": null, "ωB97M-V": 10.7}, "spread_in_decades": 0.6}, {"celsius": 300, "log10_per_second": {"r²SCAN+rVV10": 11.6, "HSE06-D3(BJ)": 11.6, "rev-vdW-DF2": 11.4, "RPBE": null, "ωB97M-V": 11.2}, "spread_in_decades": 0.4}, {"celsius": 400, "log10_per_second": {"r²SCAN+rVV10": 11.9, "HSE06-D3(BJ)": 11.9, "rev-vdW-DF2": 11.7, "RPBE": null, "ωB97M-V": 11.5}, "spread_in_decades": 0.4}]}]}, "states": {"about": "All of these are r²SCAN+rVV10's, unless a key names another method. An atom's number is its place in the cell, and a bonded neighbour is any atom within about 1.3 times the sum of the covalent radii, which at a saddle can be a mere contact. Energies count from the surface before the step, with any arriving gas far away. An imaginary wavenumber is from DFT's curvature along a direction that the optimiser's model gave, so its size is a lower limit. Stiff vibrations are the harmonic ones above 1300 cm⁻¹, of the atoms around the reacting bonds alone. A slab's gap and edges are those of the whole thin slab at its k-points, surface states and underside included, so they aren't the material's own. Where a molecule has no bound empty level, its LUMO is a state of its box. The dipole is the whole cell's, and is positive where its positive end is on top.", "in_order": [{"state": "the surface before the step", "is": "a minimum", "energy_eV": 0.0, "lengths_Å": {"H134–N169": 5.46, "O113–H134": 0.96, "H140–O113": 1.87, "Hf154–N169": 2.06, "O121–H140": 0.97}, "stiff_vibrations_per_cm": [3565, 3795], "bonded_neighbours_Å": {"O113": "H134 0.96, Al109 1.85, Al99 2.00", "O121": "H140 0.97, Al107 1.88, Al100 1.99, Hf154 2.36", "H134": "O113 0.96", "H140": "O121 0.97", "Hf154": "N169 2.06, N157 2.09, N181 2.11, O114 2.08, O121 2.36, O128 2.36", "N169": "C170 1.44, C168 1.45, Hf154 2.06"}, "bader_charges_e": {"O113": -1.43, "O121": -1.47, "H134": 0.58, "H140": 0.61, "Hf154": 2.57, "N169": -1.24}, "gap_eV": {"r²SCAN+rVV10": 3.58, "HSE06-D3(BJ)": 4.19}, "band_edges_from_the_vacuum_eV": {"r²SCAN+rVV10": {"highest_filled": -4.53, "lowest_empty": -0.95}, "HSE06-D3(BJ)": {"highest_filled": -5.14, "lowest_empty": -0.95}}, "dipole_e_Å": 0.36}, {"state": "the path's start", "is": "a minimum", "energy_eV": 0.01, "lengths_Å": {"H134–N169": 1.67, "O113–H134": 1.03, "H140–O113": 1.79, "Hf154–N169": 2.23, "O121–H140": 0.98}}, {"state": "the saddle", "is": "a saddle", "energy_eV": 0.01, "lengths_Å": {"H134–N169": 1.46, "O113–H134": 1.11, "H140–O113": 1.77, "Hf154–N169": 2.27, "O121–H140": 0.98}, "angles_deg": {"O113–H134–N169": 168, "Hf154–N169–H134": 105}, "imaginary_wavenumber_per_cm": 236, "stiff_vibrations_per_cm": [1442, 1644, 3348], "bonded_neighbours_Å": {"O113": "H134 1.11, Al109 1.82, Al99 1.97", "O121": "H140 0.98, Al107 1.89, Al100 1.98, Hf154 2.31", "H134": "O113 1.11", "H140": "O121 0.98", "Hf154": "O114 2.03, O128 2.29, O121 2.31, N157 2.06, N181 2.09, N169 2.27", "N169": "C170 1.47, C168 1.47, Hf154 2.27"}, "bader_charges_e": {"O113": -1.53, "O121": -1.48, "H134": 0.58, "H140": 0.61, "Hf154": 2.59, "N169": -1.22}, "gap_eV": {"r²SCAN+rVV10": 3.92, "HSE06-D3(BJ)": 4.46}, "dipole_e_Å": 0.49}, {"state": "the path's end", "is": "a minimum", "energy_eV": -0.25, "lengths_Å": {"H134–N169": 1.06, "O113–H134": 1.64, "H140–O113": 1.7, "Hf154–N169": 2.37, "O121–H140": 1.01}, "stiff_vibrations_per_cm": [1423, 1593, 2671, 2933], "bonded_neighbours_Å": {"O113": "Al109 1.78, Al99 1.90", "O121": "H140 1.01, Al107 1.91, Al100 2.00, Hf154 2.28", "H134": "N169 1.06", "H140": "O121 1.01", "Hf154": "O114 1.98, O128 2.28, O121 2.28, N157 2.06, N181 2.08, N169 2.37", "N169": "H134 1.06, C170 1.48, C168 1.48, Hf154 2.37"}, "bader_charges_e": {"O113": -1.59, "O121": -1.49, "H134": 0.49, "H140": 0.62, "Hf154": 2.59, "N169": -1.18}, "gap_eV": {"r²SCAN+rVV10": 4.01, "HSE06-D3(BJ)": 4.49}, "dipole_e_Å": 0.79}, {"state": "the surface after the step", "is": "a minimum", "lengths_Å": {"H140–O113": 0.97, "O121–H140": 1.91}, "stiff_vibrations_per_cm": [3638], "bonded_neighbours_Å": {"O113": "H140 0.97, Al109 1.81, Al99 1.94", "O121": "Al107 1.85, Al100 2.01, Hf154 2.04", "H140": "O113 0.97", "Hf154": "O114 1.92, O121 2.04, O128 2.32, N157 2.07, N181 2.09"}, "bader_charges_e": {"O113": -1.48, "O121": -1.55, "H140": 0.58, "Hf154": 2.56}, "gap_eV": {"r²SCAN+rVV10": 3.58, "HSE06-D3(BJ)": 4.31}, "band_edges_from_the_vacuum_eV": {"r²SCAN+rVV10": {"highest_filled": -4.57, "lowest_empty": -0.99}, "HSE06-D3(BJ)": {"highest_filled": -5.17, "lowest_empty": -0.86}}, "dipole_e_Å": 0.53}, {"state": "the leaving gas", "is": "a molecule of C₃H₉N", "lengths_Å": {"H134–N169": 1.01}, "stiff_vibrations_per_cm": [1474, 3495], "bonded_neighbours_Å": {"H134": "N169 1.01", "N169": "H134 1.01, C170 1.45, C168 1.45"}, "bader_charges_e": {"H134": 0.33, "N169": -1.03}, "homo_lumo_gap_eV": {"r²SCAN+rVV10": 5.15, "HSE06-D3(BJ)": 5.6}}]}, "structures": {"about": "Positions in Å of the reacting groups and the atoms that hold them, with the vacuum along +z. The slab is periodic in its plane, so two bonded atoms may be printed a cell apart. The minima and saddles are r²SCAN+rVV10's.", "the path's start": "Al99 2.67 0.53 11.43; Al100 1.80 5.25 11.29; Al107 -0.90 4.67 11.71; Al109 3.59 3.12 11.71; O113 2.35 2.11 12.59; O114 1.60 6.57 12.65; O121 0.70 4.28 12.63; O128 3.26 4.66 12.65; H134 2.32 2.39 13.58; H140 1.08 3.38 12.55; Hf154 1.85 5.39 14.31; N157 0.39 6.04 15.61; C167 3.30 1.30 15.88; C168 3.10 2.82 15.82; N169 1.99 3.27 14.97; C170 0.74 2.69 15.45; H171 3.45 0.89 14.88; H172 2.45 0.80 16.34; H173 4.18 1.07 16.48; H174 2.98 3.19 16.86; H175 4.02 3.27 15.45; H176 -0.11 3.24 15.03; H177 0.65 2.74 16.54; H178 0.60 1.64 15.16; N181 3.45 6.26 15.33", "the saddle": "Al99 2.66 0.54 11.45; Al100 1.80 5.25 11.28; Al107 -0.89 4.67 11.71; Al109 3.58 3.10 11.72; O113 2.35 2.11 12.60; O114 1.60 6.57 12.65; O121 0.71 4.27 12.62; O128 3.26 4.66 12.65; H134 2.28 2.48 13.65; H140 1.09 3.37 12.53; Hf154 1.84 5.39 14.29; N157 0.38 6.00 15.60; C167 3.35 1.28 15.85; C168 3.14 2.79 15.75; N169 2.02 3.21 14.90; C170 0.77 2.64 15.41; H171 3.49 0.84 14.86; H172 2.51 0.79 16.33; H173 4.24 1.07 16.44; H174 3.04 3.21 16.76; H175 4.06 3.23 15.34; H176 -0.09 3.17 14.99; H177 0.71 2.72 16.50; H178 0.65 1.58 15.15; N181 3.43 6.24 15.34", "the path's end": "Al99 2.64 0.57 11.46; Al100 1.80 5.24 11.27; Al107 -0.88 4.66 11.71; Al109 3.54 3.07 11.75; O113 2.30 2.08 12.56; O114 1.59 6.60 12.64; O121 0.74 4.25 12.64; O128 3.25 4.65 12.69; H134 2.14 2.72 14.07; H140 1.17 3.35 12.54; Hf154 1.81 5.47 14.25; N157 0.36 6.04 15.61; C167 3.29 1.29 15.93; C168 3.11 2.80 15.83; N169 1.97 3.21 14.99; C170 0.70 2.67 15.50; H171 3.41 0.86 14.93; H172 2.45 0.80 16.43; H173 4.19 1.06 16.50; H174 2.99 3.24 16.83; H175 4.01 3.24 15.40; H176 -0.14 3.24 15.09; H177 0.66 2.77 16.59; H178 0.56 1.62 15.24; N181 3.40 6.26 15.33"}, "notes_on_the_results": {"doubts": ["This path's product lies 0.6 eV above the lowest that was found in r²SCAN+rVV10, so the rise to it is this path's alone, and the step's may be far lower."]}, "run_times": ["search for the lowest product with the learned potential PET-MAD and D3(BJ), 2 runs (190 to 203 atoms): 663 to 917 s each on 16 vCPUs (Intel Xeon).", "first guesses at the step's saddles with the learned potential PET-MAD and D3(BJ), 2 runs (190 to 203 atoms): 1,671 to 1,800 s each on 16 vCPUs (AMD EPYC).", "relaxations with a learned potential, and not DFT, 2 runs (177 to 190 atoms): 13 to 69 s each on one shared H100.", "checks of the proposed structures with the learned potential PET-MAD and D3(BJ), 3 runs (190 to 203 atoms): 188 to 325 s each on 8 vCPUs (AMD EPYC).", "r²SCAN+rVV10 relaxation in our DFT code, with the learned potential PET-MAD choosing the steps, 11 runs (154 to 190 atoms): 34 to 210 s each on 16 vCPUs (AMD EPYC, Intel Xeon).", "r²SCAN+rVV10 single point in our DFT code, with a search for lower electronic states, 15 runs (154 to 190 atoms): 48 to 455 s each on 16 vCPUs (AMD EPYC, Intel Xeon).", "r²SCAN+rVV10 relaxation of a molecule in our DFT code, with the learned potential PET-MAD choosing the steps (49 atoms): 60 s on 16 vCPUs (AMD EPYC).", "r²SCAN+rVV10 single point of a molecule in our DFT code, with a search for lower electronic states (49 atoms): 68 s on 16 vCPUs (AMD EPYC).", "search for the step's paths with the learned potential PET-MAD and D3(BJ) (190 atoms): 7,979 s on 16 vCPUs (AMD EPYC).", "searches for saddles and their ends with a learned potential, and not DFT, 3 runs (190 atoms): 26 to 395 s each on one shared H100.", "turning groups about their bonds, with no energies: 5 s on 4 vCPUs (AMD EPYC).", "r²SCAN+rVV10 search for saddles and their ends in our DFT code, with the learned potential PET-MAD choosing the steps (190 atoms): 1,497 s on 16 vCPUs (AMD EPYC).", "r²SCAN+rVV10 relaxation of a molecule in our DFT code, with the learned potential PET-MAD choosing the steps, 2 runs (13 atoms): 39 to 40 s each on 8 vCPUs (Intel Xeon).", "r²SCAN+rVV10 single point of a molecule in our DFT code, with a search for lower electronic states, 2 runs (13 atoms): 49 s each on 8 vCPUs (Intel Xeon).", "rev-vdW-DF2 single point in our DFT code, with a search for lower electronic states, 2 runs (177 to 190 atoms): 61 to 86 s each on 16 vCPUs (AMD EPYC, Intel Xeon).", "RPBE single point in our DFT code, with a search for lower electronic states, 2 runs (177 to 190 atoms): 57 to 60 s each on 16 vCPUs (AMD EPYC).", "HSE06-D3(BJ) single point in our DFT code, with a search for lower electronic states, 2 runs (177 to 190 atoms): 15 to 20 s each on one H200.", "ωB97M-V single point in our DFT code, with a search for lower electronic states, 2 runs (177 to 190 atoms): 25 to 32 s each on one H200.", "rev-vdW-DF2 single point of a molecule in our DFT code, with a search for lower electronic states (13 atoms): 37 s on 8 vCPUs (Intel Xeon).", "RPBE single point of a molecule in our DFT code, with a search for lower electronic states (13 atoms): 17 s on 8 vCPUs (Intel Xeon).", "HSE06-D3(BJ) single point of a molecule in our DFT code, with a search for lower electronic states (13 atoms): 38 s on 8 vCPUs (Intel Xeon).", "ωB97M-V single point of a molecule in our DFT code, with a search for lower electronic states (13 atoms): 99 s on 8 vCPUs (Intel Xeon).", "rev-vdW-DF2 single points on 3 structures in our DFT code, with a search for lower electronic states (190 atoms): 194 s on 16 vCPUs (AMD EPYC).", "RPBE single points on 3 structures in our DFT code, with a search for lower electronic states (190 atoms): 139 s on 16 vCPUs (Intel Xeon).", "HSE06-D3(BJ) single points on 3 structures in our DFT code, with a search for lower electronic states (190 atoms): 51 s on one H200.", "ωB97M-V single points on 3 structures in our DFT code, with a search for lower electronic states (190 atoms): 76 s on one H200.", "r²SCAN+rVV10 force constants by finite differences in our DFT code, 4 runs (177 to 190 atoms): 837 to 1,279 s each on 16 vCPUs (AMD EPYC, Intel Xeon).", "r²SCAN+rVV10 force constants by finite differences in our DFT code (13 atoms): 140 s on 8 vCPUs (Intel Xeon)."]}